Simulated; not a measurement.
{"formula": "La4CuAg", "space_group": "P4/mmm", "property": "optical response and colour of a metal", "method": {"name": "r²SCAN", "program": "dft", "known_error": "In our tests on 21 metals, its reflectance near 633 nm missed the measured one by 4 percentage points in the median, but by 19 to 28 in copper, TiN and AuAl₂, and in an earlier test by 38 in VN."}, "notes": ["The spectrum is that of independent particles, without local fields or spin–orbit coupling. The free electrons' damping isn't calculated, but taken as 0.1 eV. The transitions between bands are smeared by 0.1 eV, and their lifetimes, which would smooth peaks and dips, are left out.", "A reflectance is a flat surface's at normal incidence, and the colour is that of its mirror reflection in daylight. They and ε are means over polarisations. The film is free-standing and has that mean ε, and the sunlight is AM1.5G. The sphere is far smaller than the wavelength, and a value for a range is a mean over photon energy.", "These are the figures of the magnetic order that is given, and can change much with that order. The plasma energy and colour can be far off if the moments are false. r²SCAN misplaces the f levels of La, so the transitions from or to them are unreliable.", "The lowest plasmon is taken as the first energy at which ε₁ rises through zero with an ε₂ under 2, or under 5 if that zero is sharp. The strongest peak of energy loss can lie far higher. Over 8 eV ε₁ often grazes zero, so the plasmon can be many eV wide, and another zero could have counted. Its energy hasn't been tested against measurement.", "The remaining notes are on the crystal's structure and ground state.", "r²SCAN can give a metal moments that are too large, or that the real one lacks, and can choose the wrong order."], "values": {"unscreened_plasma_energy_of_free_electrons_eV": 3.77, "least_unscreened_plasma_energy_over_polarisations_eV": 2.86, "polarisation_of_plasmon_and_onset": "across c", "lowest_plasmon_eV": 10.88, "interband_onset_eV": null, "reflectance_percent": {"450 nm": 57, "550 nm": 60, "633 nm": 63, "650 nm": 63}, "permittivity_at_633_nm": {"ε1": -8.7, "ε2": 20}, "interband_ε2": {"0.5 eV": 38, "0.75 eV": 44, "1 eV": 33, "1.25 eV": 32, "1.5 eV": 29, "2 eV": 19, "3 eV": 8.7, "5 eV": 4.8}, "plasmonic_quality_−ε1/ε2_at_633_nm": 0.44, "colour_CIELAB": {"L*": 82, "a*": 1, "b*": 4, "C*": 4}, "sunlight_absorbed_by_an_opaque_piece_percent": 38, "daylight_through_a_10_nm_film_percent": 27, "width_of_hyperbolic_range_eV": 0.0, "absorption_of_a_small_sphere_in_water_um2_per_um3": {"400 to 700 nm": 21, "700 to 1350 nm": 4.9}, "mean_interband_ε2_from_800_to_2500_nm": 36}, "structure": {"cell": {"a": 3.764, "c": 12.813}, "sites": [["La", "2g", 0, 0, 0.3504], ["La", "2h", 0.5, 0.5, 0.1337], ["Cu", "1a", 0, 0, 0], ["Ag", "1d", 0.5, 0.5, 0.5]], "relaxed_in": "r²SCAN", "starting_structure": "a calculated one from the Alexandria database"}, "ground_state": {"method": "r²SCAN", "program": "dft", "energy_above_hull_meV_per_atom": 21, "magnetic_order": "ferromagnetic"}, "notes_on_the_results": {"notes": ["The free electrons' plasma energy is 3.77 eV (4.2 across c and 2.9 along c). The plasmon is given for light polarised across c, where the crystal conducts best. With the transitions between bands, the lowest plasmon lies at 10.88 eV, where that polarisation's ε₁ rises through zero and ε₂, with the free electrons' part, is 0.64.", "For light polarised across c, the ε₂ of the transitions between bands is already over 1 at 0.3 eV, the lowest energy that is looked at, so no onset is given. A clear window, in which it stays under 1 just above the plasmon, is looked for only where the plasmon lies under 5 eV.", "At 633 nm, depending on the polarisation, it reflects 60% across c and 69% along c, a contrast of 8 points by the unrounded values.", "The absorption of a small sphere of it in water has no strong, clear peak between 0.5 and 5 eV, but rises to 103 μm² per μm³ by 5 eV. The sphere's plasmon needs ε₁ near −3.5 and a small ε₂.", "From 0.50 eV to 1.35 eV, ε₁ is negative for one polarisation and positive for another. But to count as hyperbolic it has to be larger in size than ε₂ in both, and no such range is 0.05 eV wide. Within that stretch it comes nearest at 0.82 eV, where ε is −15 + 44i across c and 14 + 42i along c."]}, "run_times": {"this_property": ["r²SCAN single point with independent-particle optics (6 atoms, 512 k-points, 128-point k-mesh for the optics, 142 bands, k·p interpolation between the k-points, spin-polarised): 2.6 min on 4 vCPUs (AMD EPYC)."]}}